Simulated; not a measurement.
{"formula": "NaMn2GaSe4", "space_group": "Pmn2_1", "property": "Bader charges", "method": {"name": "r²SCAN+rVV10, with Bader's analysis of the density", "program": "our DFT code", "known_error": "In our tests on over 100 crystals, our DFT code's and VASP's mean charges of an element differed by 0.01 e in the median, and by about 0.3 e at most, in perchlorates, where our DFT code's match a calculation with all the electrons."}, "notes": ["A Bader charge is not an oxidation state: in a salt it's usually smaller, and in an alloy it also counts how the atoms share the space.", "Our own script averages the atoms' charges, and gives any maximum of the density on a bond between two like atoms of a non-metal or metalloid to those atoms.", "The remaining notes are on the crystal's structure and ground state.", "Without a U, the gap in r²SCAN+rVV10 of a compound with moments on an open d shell can be several times too narrow.", "r²SCAN+rVV10 can choose the wrong magnetic order, or give one to a crystal that really has none."], "values": {"mean_charges_e": {"Na": 0.84, "Mn": 1.13, "Ga": 1.12, "Se": -1.06}, "mean_basin_volumes_Å3": {"Na": 10.1, "Mn": 15.6, "Ga": 14.4, "Se": 37.4}}, "structure": {"cell": {"a": 8.693, "b": 7.011, "c": 6.733}, "sites": [["Na", "2a", 0, 0.1631, 0], ["Mn", "4b", 0.2466, 0.329, 0.4926], ["Ga", "2a", 0, 0.8178, 0.4896], ["Se", "2a", 0, 0.1516, 0.5781], ["Se", "2a", 0, 0.7827, 0.1335], ["Se", "4b", 0.2251, 0.6659, 0.6199]], "relaxed_in": "r²SCAN+rVV10", "starting_structure": "a calculated one from the Alexandria database"}, "ground_state": {"method": "r²SCAN+rVV10", "program": "our DFT code", "energy_above_hull_meV_per_atom": 34, "magnetic_order": "antiferromagnetic"}, "run_times": {"this_property": ["Our DFT code, r²SCAN+rVV10 single point with Bader charges (16 atoms, 96 k-points, spin-polarised): 85 s on 16 vCPUs (Intel Xeon)."]}}